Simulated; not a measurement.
{"formula": "Mg6GeO8", "space_group": "Fm-3m", "property": "point defect", "of": {"defect": "O vacancy", "site": ["O", "24e", 0.2274, 0, 0]}, "method": {"name": "DD-RSH-CAM supercell at one k-point, with the atoms held where r²SCAN left them after a search in PBEsol, and corrected for its size", "program": "VASP 6.6.1, with our DFT code for the band gap and the permittivities, and pydefect 0.10.1 for the correction", "known_error": "Seven anion vacancies' levels were 0.2 eV from measured ones on average."}, "notes": ["Charges from +2 to 0 were calculated, in a supercell of 90 atoms whose images lie 10.3 Å apart. There, at one mean-value k-point, away from Γ, VASP relaxed seven defect structures with PBEsol, and then, with r²SCAN, the best at each charge that the defect held. A relaxation stops, often at its first step in the second functional, once it is predicted to gain under 4 meV more in the first or 8 meV in the second, and that gain is counted. One that runs out of steps may have up to 50 meV left. The size correction (after Kumagai and Oba) uses a static permittivity of 8.7. Of two sites it is on the one that is lowest at a charge of +2, by 0.95 eV in PBEsol. Its other charges were started only there, and on another site its levels may differ.", "In our tests on nine oxides of Zn, Cd or main-group metals, DD-RSH-CAM's gap was always wider than the measured one, by 0.7 eV on average. So this gap may be too wide, and levels may lie nearer one edge or both than is given.", "The remaining notes are on the crystal's structure and ground state.", "The gap in r²SCAN is typically 20 to 30% too narrow, by our tests."], "caution": "Some of these results are doubtful; see the notes after them.", "values": {"host_band_gap_eV": 8.28, "stable_charges": [2, 1, 0], "further_charges_may_be_stable": true, "transition_levels": [{"charges": "+2/+1", "above_valence_band_eV": 4.41, "below_conduction_band_eV": 3.86}, {"charges": "+1/0", "above_valence_band_eV": 4.98, "below_conduction_band_eV": 3.3}]}, "structure": {"cell": {"a": 8.386}, "sites": [["Mg", "24d", 0, 0.25, 0.25], ["Ge", "4a", 0, 0, 0], ["O", "8c", 0.25, 0.25, 0.25], ["O", "24e", 0.2274, 0, 0]], "relaxed_in": "r²SCAN", "starting_structure": "a calculated one from the Alexandria database"}, "ground_state": {"method": "r²SCAN", "program": "our DFT code", "energy_above_hull_meV_per_atom": 11, "magnetic_order": "none"}, "notes_on_the_results": {"notes": ["VASP then ran DD-RSH-CAM on three of the defect's structures and on the perfect cell, with the atoms held. Those are the states that were stable in r²SCAN or might become so, and the hybrid hasn't tested any other charge. The valence-band top is the perfect cell's highest level, moved by r²SCAN's step from its k-point to the true top, and the gap of 8.3 eV is DD-RSH-CAM's by our DFT code. DD-RSH-CAM's share of exact exchange falls from 100% at short range to 33% at long range, which is the inverse of the crystal's electronic permittivity, and is half way between at 0.3 Å.", "As the Fermi level rises through the gap, the defect's charge goes from +2 to +1, then 0. (+2/+1) lies 4.41 eV above the valence-band top and 3.86 eV below the conduction-band bottom. (+1/0) lies 4.98 eV above the valence-band top and 3.30 eV below the conduction-band bottom. No negative state was found to be stable in the gap.", "Counting from the valence-band top, the study from r²SCAN's energies, in HSE06's gap of 6.2 eV, has (+2/+1) at 2.85 eV; (+1/0) at 3.41 eV. That puts (+2/+1) 3.33 eV and (+1/0) 2.77 eV below HSE06's conduction-band bottom.", "At a charge of +2, its nearest Ge (at first 1.91 Å away) moves about 0.2 Å outwards, and its 4 nearest Mg (at first 2.11 Å away) move about 0.2 Å outwards. At a charge of +1, with one unpaired electron and 80% of the atoms' spin on one Ge and four O, its nearest Ge (at first 1.91 Å away) moves by under 0.05 Å on average, and its 4 nearest Mg (at first 2.11 Å away) move about 0.15 Å outwards. At a charge of 0, its nearest Ge (at first 1.91 Å away) moves about 0.2 Å inwards, and its 4 nearest Mg (at first 2.11 Å away) move about 0.1 Å outwards.", "At a charge of +1, DD-RSH-CAM leaves a force of 1.0 eV/Å, net of any in the perfect cell, on an atom, so that state might gain up to some tenths of an eV by relaxing.", "No run was made at a negative charge, since the search stops where PBEsol shows no level of the defect's own for more electrons, so such a state isn't ruled out."]}, "run_times": {"this_property": ["Our DFT code, r²SCAN DFPT permittivity and Born charges with their ground state (15 atoms, 4×4×4 k-mesh, further k-points of its own for the field's response): 17 s on 4 vCPUs (Intel Xeon).", "Our DFT code, RPA@r²SCAN dielectric matrix at one q-point with its ground state (15 atoms, 4 k-points, 1,324 empty bands, 150 eV screening cutoff): 11 s on 16 vCPUs (AMD EPYC).", "Our DFT code, DD-RSH-CAM single point (15 atoms, 4×4×4 k-mesh): 14 s on 16 vCPUs (AMD EPYC).", "Our DFT code, DD-RSH-CAM's screened stand-in single point with band energies (15 atoms, 4×4×4 k-mesh, bands at 1 k-point): 19 s on 16 vCPUs (AMD EPYC).", "Our DFT code, r²SCAN single point (15 atoms, 4×4×4 k-mesh): 4 s on 4 vCPUs (AMD EPYC).", "Our DFT code, HSE06 single point with band energies (15 atoms, 4×4×4 k-mesh, bands at 1 k-point): 19 s on 16 vCPUs (AMD EPYC).", "Our DFT code, r²SCAN single point with band energies (15 atoms, 5×5×5 k-mesh, bands at 4 k-points): 4 s on 4 vCPUs (AMD EPYC).", "Our DFT code, r²SCAN DFPT Γ-point phonons, permittivity and Born charges with their ground state (15 atoms, 4×4×4 k-mesh, further k-points of its own for the field's response): 16 s on 16 vCPUs (AMD EPYC).", "pydefect, finite-size charge corrections, 9 runs: 2 to 3 s each on 4 vCPUs, summing to 20 s.", "Its runs, timed or not, include those on the perfect crystal, and the semilocal search for the defect's structures."]}}